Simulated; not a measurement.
{"formula": "Mg3Ni8In", "space_group": "R3m", "property": "relaxed structure and formation energy", "method": {"name": "r²SCAN", "program": "dft", "known_error": "On magnetic metals in our tests, it missed measured formation enthalpies by 0.08 eV per atom and volumes by 2% on average. Its competing phases and elements may have used any of our builds. Put on one zero, their energies agreed within 0.13 meV per atom in nine of ten, but about one magnetic run in fifty ended in another state."}, "notes": ["A learned potential took the relaxation's first steps, and DFT finished it. No distortion of lower symmetry was looked for, except any that an order of spins or orbitals brings, so the crystal may be unstable against one.", "The hull is built from a list of measured and predicted phases of these elements, in the same method. Most of those were relaxed by a learned potential and then loosely by DFT, which in a few left the potential's cell as it was.", "In our tests the cohesive energies of 22 transition metals missed by 0.4 eV per atom on average, and a compound carries its elements' errors in proportion.", "The states at the Fermi level are averaged over about 0.1 eV.", "A label such as Mg1 counts that element's sites, in the structure's order.", "The formation energy is relative to hcp Mg, ferromagnetic fcc Ni and tetragonal In.", "Our list of phases has no other structure of this formula, so none was compared."], "caution": "Some of these results are doubtful; see the notes after them.", "structure": {"cell": {"a": 4.791, "c": 23.51}, "sites": [["Mg", "3a", 0, 0, 0], ["Mg", "3a", 0, 0, 0.1243], ["Mg", "3a", 0, 0, 0.4977], ["Ni", "3a", 0, 0, 0.3114], ["Ni", "3a", 0, 0, 0.8112], ["Ni", "9b", 0.1663, 0.8337, 0.8943], ["Ni", "9b", 0.1669, 0.8331, 0.3949], ["In", "3a", 0, 0, 0.6232]], "relaxed_in": "r²SCAN", "before_relaxation": {"source": "a calculated one from the Alexandria database", "space_group": "R3m", "cell": {"a": 4.854, "c": 23.624}, "sites": [["Mg", "3a", 0, 0, 0], ["Mg", "3a", 0, 0, 0.1241], ["Mg", "3a", 0, 0, 0.4975], ["Ni", "3a", 0, 0, 0.3114], ["Ni", "3a", 0, 0, 0.8112], ["Ni", "9b", 0.1664, 0.8336, 0.8942], ["Ni", "9b", 0.1669, 0.8331, 0.3949], ["In", "3a", 0, 0, 0.6231]]}}, "values": {"formation_energy_eV_per_atom": -0.142, "energy_above_hull_meV_per_atom": 20, "cohesive_energy_eV_per_atom": 3.87, "band_gap_eV": 0.0, "states_at_fermi_level_per_eV_per_atom": 0.87, "unenhanced_sommerfeld_coefficient_mJ_per_K2_per_mol_of_atoms": 2.05, "density_g_per_cm3": 7.01, "volume_Å3_per_atom": 12.98, "magnetic_order": "ferromagnetic", "kind_of_order_is_decided_in_this_method": false, "net_moment_μB_per_formula_unit": 2.24, "dimensions_of_bonding": 3, "is_polar": true, "nearest_neighbours_Å": {"Ni–Ni": 2.39, "Mg–Ni": 2.78, "Ni–In": 2.81}, "neighbours": {"Mg1": "12 Ni (6 at 2.80, 3 at 2.81 and 3 at 2.84 Å), 1 Mg at 2.92 Å and 3 In at 2.95 Å", "Mg2": "12 Ni (3 at 2.80 and 9 at 2.81 Å) and 4 Mg at 2.92 Å", "Mg3": "12 Ni (3 at 2.78, 3 at 2.80 and 6 at 2.82 Å), 3 Mg at 2.92 Å and 1 In at 2.95 Å", "Ni1": "6 Ni (3 at 2.40 and 3 at 2.41 Å), 3 In at 2.81 Å and 3 Mg at 2.81 Å [icosahedron]", "Ni2": "6 Ni at 2.39 Å and 6 Mg (3 at 2.80 and 3 at 2.81 Å) [icosahedron]", "Ni3": "6 Ni (3 at 2.39, 2 at 2.40 and 1 at 2.41 Å), 4 Mg (1 at 2.80, 2 at 2.82 and 1 at 2.84 Å) and 2 In at 2.81 Å [icosahedron]", "Ni4": "6 Ni (3 at 2.39 and 3 at 2.40 Å), 5 Mg (1 at 2.78, 2 at 2.80 and 2 at 2.81 Å) and 1 In at 2.83 Å [icosahedron]", "In": "12 Ni (9 at 2.81 and 3 at 2.83 Å) and 4 Mg at 2.95 Å"}, "lowest_mixture_of_other_formulas": [{"formula": "MgNi2", "space_group": "P6_3/mmc", "share_of_atoms": 0.75, "formation_energy_eV_per_atom": -0.167, "structure_is_from": "the Materials Project"}, {"formula": "NiIn", "space_group": "P6/mmm", "share_of_atoms": 0.167, "formation_energy_eV_per_atom": -0.222, "structure_is_from": "the Materials Project"}, {"formula": "Ni", "share_of_atoms": 0.083}], "energy_above_that_mixture_meV_per_atom": 20}, "notes_on_the_results": {"notes": ["The relaxed crystal is itself among the listed phases, one from Alexandria.", "The magnetic order is undecided, since the lowest states are too close to rank with confidence. DFT often gives a metal weak moments that the real one lacks, so this one's may not be real."]}, "run_times": {"relaxation_and_ground_state": ["The learned potential PET-OMat, first guess at the structure, which DFT may not use (12 atoms): 11 s on 4 vCPUs (AMD EPYC).", "r²SCAN single point, 9 runs (12 atoms): from 15 s (64 k-points, spin-polarised) to 40 s (784 k-points) on 4 vCPUs (AMD EPYC), summing to 4.2 min.", "r²SCAN single point (12 atoms, 784 k-points, spin-polarised): 29 s on 16 vCPUs (AMD EPYC).", "r²SCAN relaxation (12 atoms, 256 k-points, spin-polarised, 5 steps): 23 s on 16 vCPUs (AMD EPYC).", "r²SCAN single point with band energies (12 atoms, 784 k-points, bands at 154 k-points, spin-polarised): 42 s on 16 vCPUs (AMD EPYC).", "Together these used 43 vCPU-minutes."]}}